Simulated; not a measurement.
{"formula": "V4Cr2Zn3C3", "space_group": "C2/c", "property": "altermagnetism and spin splitting", "method": {"name": "r²SCAN", "program": "dft", "known_error": "Its classing of a given order agreed with a second analysis for all 137 antiferromagnets in our tests, so it is as sure as the calculated order and structure."}, "notes": ["The remaining notes are on the crystal's structure and ground state.", "r²SCAN puts the magnetic metals Cr, Fe and Co too low in energy beside many of their compounds, so one that has been made can seem unstable, most of all where that element is among its competing phases.", "r²SCAN can give a metal moments that are too large, or that the real one lacks, and can choose the wrong order."], "values": {"is_altermagnet": false, "largest_spin_moment_within_a_sphere_μB": 1.94, "best_other_order_less_best_altermagnet_meV_per_magnetic_atom": -126}, "structure": {"cell": {"a": 8.682, "b": 5.001, "c": 13.332, "beta": 102.62}, "sites": [["V", "8f", 0.111, 0.0872, 0.0838], ["V", "8f", 0.2236, 0.0831, 0.4167], ["Cr", "8f", 0.0542, 0.4156, 0.9126], ["Zn", "4e", 0, 0.926, 0.25], ["Zn", "8f", 0.1729, 0.4136, 0.2503], ["C", "4c", 0.25, 0.25, 0], ["C", "8f", 0.0842, 0.2494, 0.5003]], "relaxed_in": "r²SCAN", "starting_structure": "a calculated one from the Open Quantum Materials Database"}, "ground_state": {"method": "r²SCAN", "program": "dft", "energy_above_hull_meV_per_atom": 132, "magnetic_order": "antiferromagnetic"}, "notes_on_the_results": {"notes": ["In the calculated order, spins are parallel out to 2.83 Å, and opposed in all of the Cr–Cr pairs at 4.03 Å and in all at 4.23 Å. The real crystal's pattern can be another.", "It isn't an altermagnet, since a translation takes one spin's atoms to the other's, which makes the two spins' bands the same at every k-point. Of the orders that were searched, the best altermagnet lies 126 meV per Cr higher. That compares the best order of each sort on the structure and k-points of the search's rougher runs, and so leaves out what each gains by relaxing."]}}